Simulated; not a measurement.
{"formula": "Y4Mg3Pd", "space_group": "P4/mmm", "property": "orbital make-up of the electronic states", "method": {"name": "r²SCAN, with Löwdin's projections of the states", "program": "our DFT code", "known_error": "In our tests on 61 crystals, our DFT code and VASP agreed within 0.05 eV on a centre and 1 point on a share nine times in ten, but another choice of orbitals often changes a share by 10 to 60% of itself, and typically moves a centre by 0.1 eV, or by 0.3 for an early metal's d and 0.7 for a metal's p."}, "notes": ["Our DFT code projects the states on free atoms' orbitals, made orthogonal by Löwdin's method, and our own script averages over energy, so counts and shares are approximate.", "A shell's centre is the mean energy of the middle 80% of its filled states, over all its element's atoms, and its marks are the means around their 10% and 90% points. Its count includes its share of the bonds, so a formally empty shell has one too.", "Energies are from the Fermi level, and states are counted down to −12 eV, or −17 for Y 4d. A shell may have gaps between its marks, so its centre is a mean and needn't be a level. Weight in a distant band can pull a mark far out, and the centre too.", "Densities of states are of both spins, and are converged to about 5%, except beside narrow peaks and in dips. Those at the Fermi level are averaged over about 0.1 eV, so beside a steep edge they take in its tail.", "The rest of the states lies in shells that aren't named, such as most elements' outer s, or in no orbital, as between the atoms. Most metals' empty p shells aren't projected on, so their neighbours' counts and shares take in part of that weight.", "The d shell of Y is wide enough to take in part of the neighbours' states, so its weight in the filled states and at the Fermi level can be too high."], "caution": "The crystal's structure or ground state is in some doubt; see the notes after the results.", "structure": {"cell": {"a": 3.672, "c": 15.348}, "sites": [["Y", "2g", 0, 0, 0.1304], ["Y", "2g", 0, 0, 0.3932], ["Mg", "1c", 0.5, 0.5, 0], ["Mg", "2h", 0.5, 0.5, 0.2589], ["Pd", "1d", 0.5, 0.5, 0.5]], "relaxed_in": "r²SCAN", "starting_structure": "a calculated one from the Alexandria database"}, "values": {"filled_shells": {"Y 4d": {"electrons_per_atom": 2.3, "centre_eV": -1.31, "lower_mark_eV": -3.3, "upper_mark_eV": -0.2}, "Pd 4d": {"electrons_per_atom": 9.3, "centre_eV": -3.28, "lower_mark_eV": -3.8, "upper_mark_eV": -2.4}}, "states_at_the_fermi_level_per_eV_per_atom": 0.71, "mean_states_per_eV_per_atom_in_ranges_from_the_fermi_level": {"−1.5 to 0 eV": 0.74, "−0.3 to 0 eV": 0.91, "0 to 0.3 eV": 0.63, "0 to 1.5 eV": 0.8}, "shares_at_the_fermi_level_percent": {"Y 4d": 68, "Pd 4d": 2, "the rest": 29}, "states_at_the_fermi_level_per_eV_per_atom_of_its_element": {"Y 4d": 0.97, "Pd 4d": 0.14}}, "ground_state": {"method": "r²SCAN", "program": "our DFT code", "energy_above_hull_meV_per_atom": 27, "magnetic_order": "antiferromagnetic", "kind_of_order_is_decided_in_this_method": false}, "notes_on_the_results": {"notes": ["Within 1.5 eV of the Fermi level the density of states, per eV and atom and averaged over about 0.1 eV, is highest (1.01) at +0.85 eV. Within 1.5 eV of the Fermi level it is lowest (0.41) at −1.40 eV.", "The remaining notes are on the crystal's structure and ground state.", "The magnetic order is undecided, since the lowest states are too close to rank with confidence. Only some starts reach its moments, and DFT often gives such a metal moments that the real one lacks, so this one's may not be real."]}, "run_times": {"this_property": ["Our DFT code, r²SCAN single point with density of states (8 atoms, 300 k-points, 1,620-point k-mesh for the density of states, spin-polarised): 85 s on 16 vCPUs (AMD EPYC)."]}}